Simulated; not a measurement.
{"formula": "AlMoO4", "space_group": "Cmmm", "property": "band gap", "method": {"name": "HSE06, without phonons or spin–orbit coupling", "program": "dft", "known_error": "In our one test on a magnet of a 4d or 5d metal HSE06's gap was about 2 eV wider than the measured one, and in 44 magnetic insulators of 3d metals it missed by 0.7 eV on average."}, "notes": ["Those differ slightly, which adds to the error of any difference between the runs, and can by itself fail a check.", "Whether the gap is direct is judged in the zone of the magnetic cell, which is twice as large as the crystal's primitive cell and folds its bands.", "An atomic sphere holds only a third to three quarters of a 4d or 5d ion's spin.", "The remaining notes are on the crystal's structure and ground state.", "The gap in r²SCAN+U may be too narrow, but a U on Mo or W can also open a gap in a crystal that is really a metal.", "r²SCAN+U can choose the wrong magnetic order, or give one to a crystal that really has none.", "A U can give moments to a compound with one d electron that really has none, as it does the metal SrVO₃, and VO₂, whose ions really pair."], "caution": "Some of these results are doubtful; see the notes after them.", "structure": {"cell": {"a": 6.29, "b": 6.439, "c": 2.964}, "sites": [["Al", "2a", 0, 0, 0], ["Mo", "2c", 0.5, 0, 0.5], ["O", "4h", 0.1978, 0, 0.5], ["O", "4i", 0, 0.2914, 0]], "relaxed_in": "r²SCAN+U (U = 2.7 eV on Mo)", "starting_structure": "a calculated one from the Alexandria database"}, "values": {"band_gap_eV": 1.93, "gap_type": "indirect", "least_direct_gap_eV": 1.98, "sizes_of_the_largest_moments_within_atomic_spheres_μB": {"Mo": 0.48}}, "ground_state": {"method": "r²SCAN+U", "program": "dft", "energy_above_hull_meV_per_atom": 23, "band_gap_eV": 1.66, "magnetic_order": "antiferromagnetic"}, "notes_on_the_results": {"notes": ["HSE06 can hold up moments and open a false gap in a compound of a 4d or 5d metal that is really a metal, as many ruthenates and molybdates are.", "The remaining notes are on the crystal's structure and ground state.", "A U works against bonds between atoms of Mo or W, and favours moments in their place: in our tests with r²SCAN, it removed the pairs of MoO₂'s measured structure, and took the real La₂Mo₂O₇ from 9 to 67 meV per atom above the hull. Here such atoms have moments and lie near enough to bond, so those moments, the structure and any gap may be false, and the crystal may seem more stable than it is."]}, "run_times": {"this_property": ["HSE06 single point with band energies (12 atoms, 64 k-points, bands at 3 k-points, spin-polarised): 19 s on 16 vCPUs (AMD EPYC).", "PBEsol+U single point, 2 runs (12 atoms, 32 k-points, spin-polarised): 5 to 6 s each on 4 vCPUs (AMD EPYC).", "PBEsol+U search for the lowest filling of the orbitals (12 atoms, 32 k-points, spin-polarised, light settings): 12 s on 4 vCPUs (AMD EPYC).", "HSE06 single point with band energies (12 atoms, 64 k-points, bands at 3 k-points, spin-polarised): 42 s on 16 vCPUs (AMD EPYC).", "Together these used 18 vCPU-minutes."]}}